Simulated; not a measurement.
{"formula": "LiInMo3O8", "space_group": "P3m1", "property": "point defect", "of": {"defect": "In on Li's site"}, "method": {"name": "r²SCAN supercell at one k-point, searched from several starting structures in PBEsol, relaxed in VASP, given its energies by single points in our DFT code, corrected for its size, and set against HSE06's band edges", "program": "VASP 6.6.1 for the supercells' structures, with our DFT code for their energies, our DFT code for the band edges and the permittivity, and pydefect 0.10.1 for the correction", "known_error": "This sort of defect wasn't checked systematically, but donors' levels deeper than 0.1 eV were 0.4 eV from measured ones on average, and anion vacancies' 0.6 eV; formation energies were 0.5 eV off for Schottky and Frenkel pairs, nearly all in halides, and a like calculation of neutral oxygen vacancies was 0.8 eV off. All those tests but the oxygen vacancies' had VASP's energies for the supercells, and not our DFT code's. The cells weren't relaxed again in our DFT code, which would usually change the energies only slightly."}, "notes": ["Charges from +2 to 0 were calculated, in a supercell of 78 atoms whose images lie 9.9 Å apart. There, at one mean-value k-point, away from Γ, VASP relaxed eleven defect structures with PBEsol, and then, with r²SCAN, the best at each charge that the defect held. A relaxation stops, often at its first step in the second functional, once it is predicted to gain under 4 meV more in the first or 8 meV in the second, and that gain is counted. One that runs out of steps may have up to 50 meV left. The size correction (after Kumagai and Oba) uses a static permittivity of 8.5 to 16.1 by axis.", "Only the nearest neighbours are listed, so longer bonds may be left out. In such a compound of Mo, HSE06's gap may be too wide as well as too narrow, and the levels' depths err with it. The edges' error also passes into the formation energies of charged states, and of those with a shallow or localised carrier.", "The remaining notes are on the crystal's structure and ground state.", "The gap in r²SCAN is typically 20 to 30% too narrow, by our tests."], "caution": "Some of these results are doubtful; see the notes after them.", "values": {"host_band_gap_eV": 2.68, "stable_charges": [2, 1], "further_charges_may_be_stable": true, "transition_levels": [{"charges": "+2/+1", "above_valence_band_eV": null, "below_conduction_band_eV": null}], "formation_energy_with_fermi_level_at_valence_band_top_eV": {"+2": -1.36, "+1": null}, "formation_energy_with_fermi_level_in_mid_gap_eV": 1.32, "growth_for_these_energies": {"favours_the_defect": "most", "chemical_potentials_from_elements_at_0_K_eV": {"In": -0.03, "Li": -2.53}, "in_equilibrium_with": ["solid MoO₂ from the Materials Project", "solid InO from Alexandria"]}, "opposite_growth": {"chemical_potentials_from_elements_at_0_K_eV": {"In": -0.91, "Li": -2.14}, "in_equilibrium_with": ["solid MoO₂ from the Materials Project", "solid Li₂MoO₄ from the Materials Project"], "adds_to_formation_energy_eV": 1.26}, "unpaired_electrons": {"+2": 0, "+1": 1}}, "structure": {"cell": {"a": 5.737, "c": 5.02}, "sites": [["Li", "1a", 0, 0, 0], ["In", "1b", "1/3", "2/3", 0.0331], ["Mo", "3d", 0.813, 0.187, 0.555], ["O", "1a", 0, 0, 0.3604], ["O", "1c", "2/3", "1/3", 0.8352], ["O", "3d", 0.1587, 0.8413, 0.7795], ["O", "3d", 0.5007, 0.4993, 0.3174]], "relaxed_in": "r²SCAN", "starting_structure": "a calculated one from the Materials Project"}, "ground_state": {"method": "r²SCAN", "program": "our DFT code", "energy_above_hull_meV_per_atom": 0, "magnetic_order": "none"}, "notes_on_the_results": {"notes": ["Aligned by the mean electrostatic potential, HSE06's valence-band top lies 0.56 eV below r²SCAN's, and its conduction-band bottom 0.39 eV above r²SCAN's, whose gap is 1.73 eV with the supercell's settings. Unless it is said below, a deep level stays put while those edges move, so its depth changes by that edge's shift.", "The formation energies and levels are from single points in our DFT code with r²SCAN, at the same k-point, on the structures that VASP relaxed: the perfect cell's and the defect's at a charge of +2, and also as the trapped electron distorts it. The elements' energies are our DFT code's too, as the chemical potentials are. The structures, the spins, the orbitals that decide which states count, the band masses and the relaxation that follows a capture are VASP's. So are r²SCAN's own gap and band edges above. Any other structure's energy is VASP's, plus the two codes' difference at the nearest of those charges.", "It isn't known whether the defect can turn negative.", "At a charge of +2, it has 4 O at 1.91 to 2.05 Å, where Li had 4 O at 1.81 to 1.93 Å. At a charge of +1 the defect has the localised electron. 46% of its orbital is on one Mo, with 24% in all on two more Mo and 18% in all on two O nearby. The first Mo's 6 bonds to O, of 1.93 to 2.16 Å, lengthen by between 0.00 and 0.06 Å.", "The following capture's numbers are only for information, and aren't settled, since the energy of one of its two charges isn't. At a charge of +1 the defect can capture a hole from the valence-band top, which frees 1.81 eV. The atoms then move, by 1.4 amu^½ Å in mass-weighted distance, and give 0.47 eV to phonons, so the emission peaks at 1.35 eV. Of that relaxation, 0.17 eV is the correction for the cell's size, mostly for the ions' polarisation beyond it. The motion and its forces are only those within the cell. By the forces that set off that motion, the phonons' mean energy is 78 meV, and so the Huang–Rhys factor is 6.0. That makes the band 0.45 eV wide at half its height in the cold, and 0.47 eV at 300 K. The two states' parabolas cross 0.97 eV up, which is the classical barrier to capture without light. Any error in HSE06's gap passes into these energies.", "These further numbers aren't settled. States at a charge of +1 and 0 aren't counted, since some of the charge is in a band. If they are counted, then by r²SCAN's own states, at +2, +1 and 0, without the trapped one, (+2/+1) lies 0.31 eV below the conduction-band bottom, and (+1/0) lies 0.08 eV below the conduction-band bottom. A carrier in a wide orbital is counted from its band edge there, and moves with it from r²SCAN to HSE06. The energy of so spread an electron depends on the cell. At its one k-point, the perfect crystal's lowest empty level lies 0.07 eV above the conduction-band bottom.", "At a charge of +1 the electron is loosely trapped. In our tests such ones came out up to 1.1 eV deeper than in HSE06, so that charge's energy and levels aren't settled. Whether a charge more negative than +1 is stable isn't known, since that turns on an energy that this method can't give.", "These numbers aren't settled, and are only for information. With the Fermi level at the valence-band top, the formation energy came out at 0.45 eV at a charge of +1 and 2.95 eV or less at 0. A bound isn't a run's energy, but that of the next charge with a weakly bound carrier added. A localised carrier's energy is from an orbital of the distorted cell without it, and moves with its band edge from r²SCAN to HSE06. Counted from the valence-band top, the runs put the level (+2/+1) at 1.81 eV.", "O₂ is taken as no richer than at 1000 K and 1 bar, and all else is at 0 K. With the Fermi level less than 0.68 eV above the valence-band top its energy is below zero, so it would form until it had pushed the Fermi level back."]}, "run_times": {"this_property": ["Our DFT code, r²SCAN single point (13 atoms, 80 k-points): 7 s on 4 vCPUs (Intel Xeon).", "Our DFT code, HSE06 single point with band energies (13 atoms, 80 k-points, bands at 2 k-points): 38 s on 16 vCPUs (Intel Xeon).", "Our DFT code, r²SCAN single point with band energies (13 atoms, 150 k-points, bands at 4 k-points): 11 s on 4 vCPUs (Intel Xeon).", "Our DFT code, r²SCAN DFPT Γ-point phonons, permittivity and Born charges with their ground state (13 atoms, 150 k-points, further k-points of its own for the field's response): 49 s on 16 vCPUs (Intel Xeon).", "pydefect, finite-size charge corrections, 15 runs: 2 to 5 s each on 4 vCPUs (AMD EPYC), summing to 41 s.", "Our DFT code, r²SCAN single point, 3 runs (78 atoms, 1 k-point): from 30 s to 39 s (charged cell) on 4 vCPUs (Intel Xeon), summing to 1.8 min.", "Our DFT code, r²SCAN single point with band energies (13 atoms, 150 k-points, bands at 16 k-points): 16 s on 4 vCPUs (Intel Xeon).", "Its runs, timed or not, include those on the perfect crystal, and any on an element, but not those behind its hull of competing phases."]}}